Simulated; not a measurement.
{"formula": "Ni2Pd9Zn", "space_group": "P4/mmm", "property": "Bader charges", "method": {"name": "r²SCAN, with Bader's analysis of the density", "program": "our DFT code", "known_error": "In our tests on over 100 crystals, our DFT code's and VASP's mean charges of an element differed by 0.01 e in the median, and by about 0.3 e at most, in perchlorates, where our DFT code's match a calculation with all the electrons."}, "notes": ["Sites are numbered by element in the order of the structure's list, and are given only where an element's atoms differ by 0.05 e or more.", "A Bader charge is not an oxidation state: in a salt it's usually smaller, and in an alloy it also counts how the atoms share the space.", "Our own script averages the atoms' charges, and gives any maximum of the density on a bond between two like atoms of a non-metal or metalloid to those atoms.", "Electrons between the atoms, as in an electride, count as an atom's unless the density has a maximum there.", "The remaining notes are on the crystal's structure and ground state.", "r²SCAN can give a metal moments that are too large, or that the real one lacks, and can choose the wrong order."], "caution": "The crystal's structure or ground state is in some doubt; see the notes after the results.", "values": {"mean_charges_e": {"Ni": 0.36, "Pd": -0.15, "Zn": 0.58}, "charges_of_unlike_sites_e": {"Pd1": -0.19, "Pd2": -0.12, "Pd3": -0.12, "Pd4": -0.16}, "mean_basin_volumes_Å3": {"Ni": 11.1, "Pd": 15.2, "Zn": 11.1}}, "structure": {"cell": {"a": 3.84, "c": 11.534}, "sites": [["Ni", "2g", 0, 0, 0.3355], ["Pd", "1c", 0.5, 0.5, 0], ["Pd", "2e", 0, 0.5, 0.5], ["Pd", "2h", 0.5, 0.5, 0.3353], ["Pd", "4i", 0, 0.5, 0.1699], ["Zn", "1a", 0, 0, 0]], "relaxed_in": "r²SCAN", "starting_structure": "a calculated one from the Alexandria database"}, "ground_state": {"method": "r²SCAN", "program": "our DFT code", "energy_above_hull_meV_per_atom": 50, "magnetic_order": "ferromagnetic", "kind_of_order_is_decided_in_this_method": false}, "notes_on_the_results": {"notes": ["The remaining notes are on the crystal's structure and ground state.", "The magnetic order is undecided, since the lowest states are too close to rank with confidence."]}, "run_times": {"this_property": ["Our DFT code, r²SCAN single point with Bader charges (12 atoms, 600 k-points, spin-polarised): 40 s on 16 vCPUs (AMD EPYC)."]}}